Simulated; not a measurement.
{"material": "amorphous Ba₃₈Hf₃₈Zr₂₄ oxide", "family": "amorphous high-κ oxides", "design": {"base": "Hf", "second": "Zr", "second_percent": 24, "third": "Ba", "third_percent": 38, "fourth": null, "fourth_percent": 0, "nitrogen": 0}, "nominal_atomic_percent": {"Ba": 14.5, "Hf": 14.5, "O": 61.83, "Zr": 9.16}, "method": "One cell of this glass, which learned potentials quenched from the melt and DFT then relaxed. One cell's values scatter about the glass's. Springs kept the hot anions from pairing. So fast a quench leaves more disorder than a real glass has, and the composition may really crystallise or unmix. VASP then calculated the cells in r²SCAN+rVV10 at one k-point, without spin. A cell counts as relaxed if no force is over 0.15 eV/Å. A learned potential proposes how the ions follow a strain or a field, and directions in which it slides are pinned. That can leave one cell's modulus a fifth too high. The moduli are Voigt's averages, an upper bound. Neighbours are counted within 1.32 times the cation's usual distance to its three nearest anions, and their means are over the cations. The mean bond length averages each kind of bond's median. The formation energy is from the elements' crystals and molecules, whose runs had their own cutoff and k-meshes, with no correction. The electrons' responses are plain r²SCAN's. The spectrum is of independent electrons on a finer mesh, with the empty bands raised by HSE06's shift. Tauc's line is fitted where α is 30,000 to 200,000 per cm, and no gap is given where it ends well below the cells' lowest transitions. The index is at 633 nm, from ε∞ in a finite field, with that spectrum's dispersion.", "check_against_measurements": {"summary": "Against measurements on dense films and bulk glasses of oxides and oxynitrides, this method's mean error, and its root-mean-square error in a change, were: density 1% low and 5% (45 cases); Young's modulus 18% low and 21% (29 cases); index 1% high and 3% (34 cases); dielectric constant κ 3% low and 37% (76 cases); Tauc gap 13% low and 23% (31 cases, and 1 with no value). Over amorphous materials of all sorts, they were 1% high and 2% for 50 bond lengths, and 1% high and 13% for 53 coordination numbers. No formation energy or thermal conductivity was compared.", "properties": {"density": {"bar": "met", "least_change_taken_as_resolved": "12%"}, "Young's modulus": {"bar": "missed, with an error in a change of 21% (23% among films), against a bar of 11% and 64% for predicting no change", "least_change_taken_as_resolved": "26%"}, "refractive index": {"bar": "missed, with an error in a change of 4.1% among films, against a bar of 3.5% and 19% for predicting no change", "least_change_taken_as_resolved": "7%"}, "dielectric constant κ": {"bar": "missed, with an error in a change of 37% (45% among films), against a bar of 15% and 90% for predicting no change", "least_change_taken_as_resolved": "57%"}, "Tauc gap": {"bar": "missed, with an error in a change of 23%, against a bar of 9% and 39% for predicting no change", "least_change_taken_as_resolved": "26%"}, "mean bond length": {"bar": "missed, with an error in a change of 2.7% among films, against a bar of 2% and 22% for predicting no change", "least_change_taken_as_resolved": "4%"}, "mean coordination number": {"bar": "missed, with an error in a change of 13% (15% among films), against a bar of 10% and 69% for predicting no change", "least_change_taken_as_resolved": "17%"}}}, "atoms_in_the_cell": {"Ba": 14, "Hf": 14, "O": 60, "Zr": 9}, "density_g_per_cm3": 6.627, "youngs_modulus_gpa": 76.252, "mean_coordination": 6.514, "mean_bond_length_angstrom": 2.393, "formation_energy_ev_per_atom": -3.552, "static_dielectric_constant": 18.297, "refractive_index": 1.967, "tauc_gap_ev": 5.296, "bulk_modulus_gpa": 67.262, "shear_modulus_gpa": 29.08, "electronic_dielectric_constant": 3.755, "hse06_gap_between_levels_at_gamma_ev": 4.4, "failures": [], "structure_from_the_learned_potential": {"cubic_cell_side_angstrom": 11.603, "positions_angstrom": {"Ba": [[10.753, 11.236, 2.953], [7.702, 11.38, 6.058], [10.765, 5.016, 2.898], [6.823, 7.848, 8.787], [6.71, 0.183, 2.514], [2.094, 11.009, 6.233], [1.376, 11.409, 10.478], [8.878, 8.188, 3.778], [4.693, 2.727, 0.268], [10.554, 9.977, 8.032], [7.121, 3.989, 8.783], [4.655, 7.2, 5.971], [11.072, 3.157, 8.914], [3.375, 5.509, 2.599]], "Hf": [[1.871, 4.227, 5.85], [1.291, 5.408, 11.061], [0.511, 2.669, 0.761], [5.361, 9.931, 0.114], [2.633, 9.301, 2.553], [7.048, 0.29, 9.853], [2.546, 1.378, 3.39], [1.538, 7.522, 8.212], [7.816, 3.461, 5.543], [5.04, 2.622, 4.696], [3.537, 4.912, 8.671], [9.158, 2.063, 0.381], [9.71, 6.54, 6.972], [4.482, 1.876, 7.727]], "O": [[1.558, 8.433, 6.316], [3.025, 3.379, 7.34], [5.758, 5.607, 1.496], [4.441, 9.813, 1.866], [4.5, 1.762, 2.889], [5.815, 10.098, 9.641], [1.816, 9.635, 8.539], [10.686, 6.79, 5.208], [8.118, 1.944, 10.233], [0.093, 3.605, 6.308], [3.58, 7.686, 8.901], [8.63, 4.097, 3.866], [11.172, 7.496, 8.016], [1.35, 7.594, 10.428], [8.222, 5.156, 6.534], [4.092, 1.201, 5.816], [1.311, 10.086, 1.164], [8.23, 10.451, 3.875], [6.294, 1.025, 8.213], [7.403, 2.845, 1.343], [1.298, 3.414, 10.635], [2.547, 5.943, 6.808], [10.391, 11.299, 5.604], [0.859, 1.44, 4.527], [9.082, 2.225, 6.43], [10.527, 2.396, 1.99], [5.864, 4.411, 4.025], [5.826, 0.327, 11.509], [10.976, 9.605, 10.777], [3.508, 9.714, 10.835], [4.849, 9.445, 7.015], [8.321, 6.172, 1.957], [2.523, 11.009, 3.645], [3.002, 3.295, 4.392], [7.417, 5.558, 10.868], [8.611, 7.773, 10.928], [7.149, 9.227, 0.912], [3.059, 7.832, 3.939], [5.9, 3.161, 6.537], [8.599, 8.123, 6.903], [11.18, 6.411, 0.246], [1.968, 1.554, 1.502], [8.488, 10.537, 9.632], [2.362, 7.591, 1.18], [6.892, 1.821, 4.505], [11.01, 1.474, 11.129], [0.177, 0.911, 7.687], [5.38, 7.839, 11.225], [10.081, 8.976, 1.529], [4.572, 3.221, 9.362], [5.21, 5.721, 8.12], [3.496, 0.306, 8.521], [9.972, 3.97, 11.417], [9.57, 5.495, 8.877], [1.392, 5.477, 4.294], [3.337, 5.527, 10.891], [8.814, 0.068, 0.775], [0.557, 8.506, 3.154], [1.448, 5.466, 9.007], [1.239, 4.5, 1.36]], "Zr": [[3.356, 7.646, 10.962], [6.973, 7.013, 0.605], [7.194, 4.476, 2.475], [11.017, 1.534, 6.014], [9.069, 9.766, 11.549], [9.458, 5.835, 10.796], [0.259, 8.453, 0.637], [1.061, 7.421, 4.73], [3.939, 9.9, 8.678]]}}, "structure_relaxed_by_dft": {"cubic_cell_side_angstrom": 11.583, "positions_angstrom": {"Ba": [[10.77, 11.24, 2.928], [7.687, 11.347, 6.07], [10.756, 5.017, 2.889], [6.809, 7.816, 8.765], [6.701, 0.173, 2.506], [2.072, 10.986, 6.22], [1.389, 11.429, 10.433], [8.935, 8.187, 3.762], [4.67, 2.74, 0.275], [10.538, 9.955, 8.011], [7.099, 3.98, 8.777], [4.638, 7.168, 5.967], [11.025, 3.144, 8.903], [3.371, 5.494, 2.604]], "Hf": [[1.856, 4.213, 5.833], [1.286, 5.389, 11.047], [0.499, 2.661, 0.759], [5.345, 9.918, 0.111], [2.627, 9.29, 2.549], [7.02, 0.29, 9.817], [2.551, 1.382, 3.392], [1.526, 7.504, 8.204], [7.789, 3.461, 5.528], [5.037, 2.612, 4.682], [3.511, 4.888, 8.664], [9.138, 2.053, 0.379], [9.696, 6.514, 6.963], [4.459, 1.873, 7.698]], "O": [[1.534, 8.42, 6.319], [3.0, 3.363, 7.321], [5.759, 5.637, 1.538], [4.442, 9.801, 1.878], [4.5, 1.762, 2.866], [5.809, 10.074, 9.618], [1.801, 9.611, 8.539], [10.679, 6.765, 5.209], [8.11, 1.939, 10.206], [0.067, 3.628, 6.311], [3.572, 7.66, 8.877], [8.641, 4.079, 3.86], [11.141, 7.471, 8.021], [1.354, 7.564, 10.408], [8.194, 5.146, 6.54], [4.054, 1.195, 5.782], [1.316, 10.083, 1.157], [8.193, 10.413, 3.888], [6.271, 1.027, 8.182], [7.402, 2.843, 1.334], [1.309, 3.392, 10.611], [2.523, 5.924, 6.799], [10.411, 11.283, 5.572], [0.877, 1.501, 4.54], [9.055, 2.226, 6.437], [10.503, 2.373, 1.997], [5.904, 4.4, 4.051], [5.804, 0.335, 11.476], [10.966, 9.606, 10.734], [3.499, 9.693, 10.815], [4.836, 9.422, 6.993], [8.344, 6.16, 1.939], [2.491, 10.992, 3.641], [3.022, 3.314, 4.372], [7.397, 5.549, 10.861], [8.592, 7.77, 10.892], [7.142, 9.229, 0.897], [3.051, 7.817, 3.934], [5.866, 3.148, 6.526], [8.594, 8.106, 6.884], [11.165, 6.408, 0.255], [1.955, 1.545, 1.507], [8.476, 10.533, 9.599], [2.361, 7.583, 1.18], [6.892, 1.798, 4.508], [10.985, 1.467, 11.105], [0.17, 0.914, 7.683], [5.374, 7.826, 11.199], [10.069, 8.97, 1.51], [4.548, 3.198, 9.345], [5.189, 5.691, 8.107], [3.479, 0.298, 8.501], [9.984, 3.962, 11.421], [9.551, 5.481, 8.876], [1.389, 5.462, 4.28], [3.336, 5.494, 10.871], [8.818, 0.07, 0.8], [0.543, 8.516, 3.165], [1.431, 5.443, 8.992], [1.248, 4.485, 1.357]], "Zr": [[3.357, 7.62, 10.944], [6.973, 7.024, 0.612], [7.207, 4.476, 2.472], [10.99, 1.548, 6.008], [9.056, 9.763, 11.515], [9.44, 5.826, 10.799], [0.262, 8.455, 0.606], [1.065, 7.41, 4.719], [3.928, 9.877, 8.661]]}}, "run_times": ["melt and quench on the learned potential PET-MAD-S 1.6 (with VASP's single points, to correct its pressure), 6 runs (97 to 102 atoms): 5,033 to 22,334 s each on 4 vCPUs (AMD EPYC, Intel Xeon).", "r²SCAN+rVV10 relaxation in VASP, 6 runs (97 to 102 atoms): 561 to 1,966 s each on 16 vCPUs (AMD EPYC, Intel Xeon).", "r²SCAN response to a field in VASP, 4 runs (97 to 102 atoms): 1,364 to 3,270 s each on 16 vCPUs (AMD EPYC, Intel Xeon).", "r²SCAN+rVV10 force constants in VASP, 4 runs (97 to 102 atoms): 651 to 1,901 s each on 16 vCPUs (AMD EPYC, Intel Xeon).", "r²SCAN+rVV10 elastic constants in VASP, 6 runs (97 to 102 atoms): 1,310 to 1,882 s each on 16 vCPUs (AMD EPYC, Intel Xeon).", "HSE06 levels in VASP, 4 runs (97 to 102 atoms): 340 to 474 s each on 16 vCPUs (AMD EPYC, Intel Xeon).", "r²SCAN optical spectrum in VASP, 4 runs (97 to 102 atoms): 792 to 1,245 s each on 16 vCPUs (AMD EPYC, Intel Xeon)."]}